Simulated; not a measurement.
{"material": "amorphous Sb₂₆As₂₃Ge₂₁Te₃₀", "family": "selector and phase-change alloys", "design": {"base": "Sb", "second": "Te", "second_percent": 30, "third": "Ge", "third_percent": 21, "fourth": "As", "fourth_percent": 23}, "nominal_atomic_percent": {"As": 23.0, "Ge": 21.0, "Sb": 26.0, "Te": 30.0}, "method": "A learned potential (a NEP) cooled 6 melts of about 100 atoms (starting temperature 1200 K) at 0.7 K/ps, under 0.3 GPa, and another, PET-MAD, annealed them. r²SCAN+rVV10 then relaxed each glass's atoms and volume at 0 K. The melts were cooled under a load, which was chosen to bring six trial glasses near their measured densities. So fast a quench leaves more disorder than a real glass has, and the composition may really crystallise or unmix. The cells were relaxed in r²SCAN+rVV10 at one k-point, without spin, first by VASP and then more tightly by our DFT code, which moved a cell's atoms by up to 0.36 Å. The density, the neighbours, the spectrum and HSE06's levels are our DFT code's, of the cells as it left them. The moduli, the formation energy and any dielectric constant are VASP's, of the cells as VASP had left them. A cell counts as relaxed if no force is over 0.15 eV/Å. A learned potential proposes how the ions follow a strain or a field, and directions in which it slides are pinned. That can leave one cell's modulus a fifth too high. The moduli are Voigt's averages, an upper bound. Neighbours are counted within 0.4 Å of the sum of their covalent radii but not across four-membered rings, and their means are over the atoms. The mean bond length averages each kind of bond's median. The formation energy is from the elements' crystals and molecules, whose runs had their own cutoff and k-meshes, with no correction. The electrons' responses are plain r²SCAN's. The spectrum is our DFT code's, of independent electrons on a 2×2×2 mesh, with the empty bands raised by HSE06's shift. Tauc's line is fitted where α is 100,000 to 400,000 per cm. The index is at 1550 nm, from that spectrum alone. The index leaves out the defects' absorption, below the Tauc gap or under 0.25 eV in r²SCAN. A nearly gapless cell's index can be a fifth from the others'. In plain r²SCAN the mean gap of the cells is 0.45 eV at Γ, but 0.22 eV on the spectrum's mesh, so a gap at Γ can overstate a cell's band gap.", "check_against_measurements": {"summary": "Against measurements on chalcogenide films and glasses, this method's mean error, and its root-mean-square error in a change, were: density 3% low and 4% (32 cases, and 1 with no value); Young's modulus 14% low and 20% (32 cases); index 7% high and 11% (18 cases); dielectric constant κ 4% high and 24% (8 cases, and 2 with no value); Tauc gap 22% low and 29% (27 cases). Over amorphous materials of all sorts, they were 1% high and 2% for 50 bond lengths, and 1% high and 13% for 53 coordination numbers. Between like materials the Tauc gap did no better than predicting no change. There were too few cases to judge dielectric constant κ. No formation energy or thermal conductivity was compared. The check didn't have our DFT code's relaxation, spectra and levels, so the errors with those are untested.", "properties": {"density": {"bar": "met", "least_change_taken_as_resolved": "10%"}, "Young's modulus": {"bar": "missed, with an error in a change of 20%, against a bar of 13% and 44% for predicting no change", "least_change_taken_as_resolved": "22%"}, "refractive index": {"bar": "missed, with an error in a change of 11%, against a bar of 3.5% and 22% for predicting no change", "least_change_taken_as_resolved": "13%"}, "mean bond length": {"bar": "missed, with an error in a change of 2.7% among films, against a bar of 2% and 22% for predicting no change", "least_change_taken_as_resolved": "4%"}, "mean coordination number": {"bar": "missed, with an error in a change of 13% (15% among films), against a bar of 10% and 69% for predicting no change", "least_change_taken_as_resolved": "17%"}}, "failed": {"Tauc gap, between like materials": "an error in a change of 29%, against a bar of 9% and 24% for predicting no change"}}, "density_g_per_cm3": {"mean": 5.606, "standard_error": 0.034, "cells": 6}, "youngs_modulus_gpa": null, "refractive_index": {"mean": 5.14, "standard_error": 0.115, "cells": 6}, "static_dielectric_constant": {"mean": 28.091, "standard_error": 0.176, "cells": 2}, "tauc_gap_ev": {"mean": 0.453, "standard_error": 0.046, "cells": 6}, "mean_coordination": {"mean": 3.003, "standard_error": 0.013, "cells": 6}, "mean_bond_length_angstrom": {"mean": 2.69, "standard_error": 0.005, "cells": 6}, "formation_energy_ev_per_atom": {"mean": 0.08, "standard_error": 0.002, "cells": 6}, "reuss_lower_bound_on_youngs_modulus_gpa": null, "neighbours": {"As": {"As": {"number": 0.826, "median_distance_angstrom": 2.482}, "Ge": {"number": 1.159, "median_distance_angstrom": 2.478}, "Sb": {"number": 0.884, "median_distance_angstrom": 2.697}, "Te": {"number": 0.21, "median_distance_angstrom": 2.645}}, "Ge": {"As": {"number": 1.27, "median_distance_angstrom": 2.478}, "Ge": {"number": 0.46, "median_distance_angstrom": 2.517}, "Sb": {"number": 0.421, "median_distance_angstrom": 2.708}, "Te": {"number": 1.595, "median_distance_angstrom": 2.68}}, "Sb": {"As": {"number": 0.782, "median_distance_angstrom": 2.697}, "Ge": {"number": 0.34, "median_distance_angstrom": 2.708}, "Sb": {"number": 0.897, "median_distance_angstrom": 2.924}, "Te": {"number": 1.147, "median_distance_angstrom": 2.89}}, "Te": {"As": {"number": 0.161, "median_distance_angstrom": 2.645}, "Ge": {"number": 1.117, "median_distance_angstrom": 2.68}, "Sb": {"number": 0.994, "median_distance_angstrom": 2.89}}}, "spectrum": {"note": "Near and below the gap it includes the defect states that so fast a quench leaves. There one cell's transition can dominate, and so coarse a mesh can exaggerate it. Points that those lowest transitions dominate are left out.", "photon_energy_ev": [1.0, 1.5, 2.0, 2.5, 3.0, 3.5], "epsilon_2": [11.207, 16.234, 19.527, 19.976, 18.812, 16.805]}, "each_cells_hse06_gap_between_levels_at_gamma_ev": [0.659, 0.694, 0.441, 0.728, 0.76, 0.596], "hse06_shift_of_the_spectrum_ev": 0.241, "each_cells_refractive_index": [4.848, 4.88, 5.305, 5.213, 5.563, 5.028], "notes_on_the_results": {"why_null": "Values of youngs_modulus_gpa and reuss_lower_bound_on_youngs_modulus_gpa that aren't known to be sound are left out.", "remarks": ["Cell 3 gave no response to a field. As VASP had left it, its gap in r²SCAN is under 0.25 eV, which is too narrow for a finite field.", "Cell 4 gave no response to a field. The electrons didn't reach self-consistency.", "HSE06's highest filled and lowest empty levels at Γ may be a defect's.", "HSE06's shift is how much further apart it puts the six levels on each side of the gap, on average, than r²SCAN does.", "Tauc's line is fitted to the cells' mean r²SCAN spectrum of independent electrons, raised by HSE06's shift, where α is 100,000 to 400,000 cm⁻¹.", "The cells that have a spectrum have a mean density of 5.606 g/cm³.", "These cells' mean spectrum absorbs at the index's wavelength (α is about 70,000 cm⁻¹), so that figure is the real part."]}, "run_times": ["melt and quench on a learned NEP in LAMMPS, and an anneal on PET-MAD-S 1.6, 6 runs (99 to 101 atoms): 951 to 1,041 s each on 4 vCPUs (AMD EPYC).", "r²SCAN+rVV10 relaxation in our DFT code, 6 runs (99 to 101 atoms): 80 to 185 s each on 8 vCPUs (AMD EPYC).", "r²SCAN optical spectrum and HSE06 levels in our DFT code, 6 runs (99 to 101 atoms): 150 to 196 s each on 16 vCPUs (AMD EPYC, Intel Xeon)."]}